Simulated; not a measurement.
{"formula": "BaCaSn4", "space_group": "F-43m", "property": "plasma frequency and Fermi velocity", "method": {"name": "r²SCAN", "program": "The DFT code and BoltzTraP2 26.3.1", "known_error": "In our tests on 28 metals, its plasma frequencies missed the measured ones by 13% in the median and were mostly too high, most of all in the magnets Fe and FeSn, at 1.7 and 2.6 times the measured."}, "notes": ["BoltzTraP2 interpolated the bands from 14190 irreducible k-points. The sums over the Fermi surface are at 300 K, without spin–orbit coupling. The plasma frequency is Drude's, unscreened. All electrons are taken to have one mean free path λ, which isn't calculated. Correlations that make electrons heavier are left out."], "values": {"plasma_frequency_eV": 1.58, "rms_fermi_velocity_1e5_m_per_s": 5.55, "resistivity_times_mean_free_path_1e-16_ohm_m2": 119}, "structure": {"cell": {"a": 9.025}, "sites": [["Ba", "4a", 0, 0, 0], ["Ca", "4c", 0.25, 0.25, 0.25], ["Sn", "16e", 0.6279, 0.6279, 0.6279]], "relaxed_in": "r²SCAN", "starting_structure": "a calculated one from the Alexandria database"}, "ground_state": {"method": "r²SCAN", "program": "dft", "energy_above_hull_meV_per_atom": 175, "magnetic_order": "none"}, "notes_on_the_results": {"notes": ["On their own k-mesh, these sums have 0.095 states per eV and atom at the Fermi level."]}, "run_times": {"this_property": ["r²SCAN single point with band energies, 3 runs (6 atoms, 6×6×6 k-mesh): from 12 s (bands at 22 k-points) to 20 s (bands at 120 k-points) on 4 vCPUs (AMD EPYC), summing to 49 s.", "r²SCAN single point with band energies, 18 runs (6 atoms, 6×6×6 k-mesh): from 9 s (bands at 286 k-points) to 89 s (bands at 2,608 k-points) on 16 vCPUs (AMD EPYC), summing to 11 min.", "BoltzTraP2, band interpolation and Boltzmann transport, 6 runs (6 atoms): from 9 s (7 bands, 22 irreducible k-points) to 54 s (7 bands, 1,903 irreducible k-points) on 4 vCPUs, summing to 2.1 min.", "BoltzTraP2, band interpolation and Boltzmann transport, 2 runs (6 atoms, 7 bands): 5.0 min (5,216 irreducible k-points) and 42 min (14,190 irreducible k-points) on 32 vCPUs (AMD EPYC).", "Together these used 28 vCPU-hours."]}}